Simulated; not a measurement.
{"formula": "PuMo2Si2C", "space_group": "P4/mmm", "property": "magnetic ground state among collinear orders", "method": {"name": "r²SCAN", "program": "dft", "known_error": "On compounds of Ce, Yb and the actinides in our tests, it told rightly whether a magnet has a net moment or is an antiferromagnet in 29 of 41, and gave moments to 30 of 43 that have no magnetic order."}, "notes": ["The moments are spins alone, and a site's is that within a sphere whose radius is about 0.4 of its atom's shortest bond.", "The values with spin–orbit coupling rest on a further run, with no atom moved and the spins started along c. All the others leave it out. A small change in an actinide's spin doesn't show that the coupling matters little.", "A partly filled 5f shell has several states in r²SCAN, and a calculation can end in one that is up to 0.1 eV per atom above the lowest, with another gap and another ranking of the magnetic orders. In our tests, r²SCAN's volumes for metals with moments on plutonium ran from 6% too small to 10% too large.", "The moments on plutonium are the spins alone, without the orbital moment, which opposes the spin and is usually as large or larger. The real moments on plutonium, and their order, may be quite different, and in many such metals they vanish. With five 5f electrons plutonium's real moment is about 1 μB at most, and with six it is zero, so a larger spin here doesn't mean a larger real moment.", "The fillings of the 5f orbitals in these states weren't compared, so some of the difference between them may not be a coupling of the spins.", "DFT can miss strong correlation in the 5f bands of plutonium, so the real states at the Fermi level may be quite different.", "r²SCAN can give a metal moments that are too large, or that the real one lacks, and can choose the wrong order."], "caution": "Some of these results are doubtful; see the notes after them.", "values": {"magnetic_order": "antiferromagnetic", "kind_of_order_is_decided_in_this_method": true, "net_moment_μB_per_formula_unit": 0.0, "site_moments_μB": {"Pu": [4.67, -4.67]}, "with_spin_orbit": {"sizes_of_spin_moments_μB": {"Pu": 4.43}}, "without_it_on_the_same_k_points": {"sizes_of_spin_moments_μB": {"Pu": 4.67}}, "list_of_orders": [{"order": "the ground state's order (spins opposed in all of the Pu–Pu pairs at 4.20 Å and none at 5.33 Å)", "energy_meV_per_magnetic_atom": -101}, {"order": "spins opposed in none of the Pu–Pu pairs at 4.20 Å and all at 5.33 Å", "energy_meV_per_magnetic_atom": -16.9}, {"order": "spins opposed in half of the Pu–Pu pairs at 4.20 Å and none at 5.33 Å", "energy_meV_per_magnetic_atom": -13.0}, {"order": "spins opposed in half of the Pu–Pu pairs at 4.20 Å and all at 5.33 Å", "energy_meV_per_magnetic_atom": -4.4}, {"order": "parallel spins", "energy_meV_per_magnetic_atom": 0}]}, "structure": {"cell": {"a": 4.197, "c": 5.326}, "sites": [["Pu", "1a", 0, 0, 0], ["Mo", "2e", 0, 0.5, 0.5], ["Si", "2h", 0.5, 0.5, 0.2209], ["C", "1b", 0, 0, 0.5]], "relaxed_in": "r²SCAN", "starting_structure": "a calculated one, made by putting other elements into a structure from the Materials Project or the Crystallography Open Database and relaxing it with the learned potential PET-OMat"}, "ground_state": {"method": "r²SCAN", "program": "dft", "energy_above_hull_meV_per_atom": 0}, "notes_on_the_results": {"notes": ["By their coarse meshes of k-points, the list's energies can be several meV off.", "Spins are opposed in all of the Pu–Pu pairs at 4.20 Å and in none at 5.33 Å. The spins form alternating (110) layers, 3.0 Å apart.", "This is the lowest state found from six collinear starts. The list's distances and energies, per Pu, are from rougher runs with fewer k-points, on the structure relaxed from parallel spins. With the two compared states relaxed and with the full k-points, this state lies 98 meV per Pu below parallel spins. The list leaves out further states, from +19.6 up."]}}